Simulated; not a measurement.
{"formula": "HfC", "space_group": "Fm-3m", "property": "surface energy and work function", "of": {"face": "(1 1 1)", "termination": "half a plane of Hf, with C at 1.34 Å beneath it as cut"}, "method": {"name": "r²SCAN on a slab", "program": "dft", "known_error": "In our r²SCAN tests, work functions were 0.2 eV too low on average and up to 0.7 (37 faces of 16 crystals), and five elements' mean surface energies within 21% of measurement; compounds' are untested."}, "notes": ["The surface stress is rough: in our test on one face of a metal, it went from 0.8 to 1.9 N/m with the mesh and the thickness.", "The cut leaves half of one plane on each side, and a face that ends in a whole plane can have very different values.", "The cut breaks 53.6 Hf–Hf (3.28 Å) and 32.2 Hf–C (2.32 Å) bonds per nm², for the two new faces together.", "The slab is bare and stoichiometric. A learned potential (PET-OMat) chose its cut and starting positions, from which r²SCAN relaxed it. A reconstruction may have been missed, and no other thickness was tried.", "The values leave out spin–orbit coupling."], "structure": {"cell": {"a": 4.641}, "sites": [["Hf", "4a", 0, 0, 0], ["C", "4b", 0.5, 0.5, 0.5]], "relaxed_in": "r²SCAN", "starting_structure": "a calculated one from the Materials Project", "slab": {"atoms": 24, "thickness_A": 16.1, "surface_cell": {"a": 3.28, "b": 5.68, "gamma": 90.0}}}, "values": {"surface_energy_J_per_m2": 4.38, "work_function_eV": 2.91, "tensile_surface_stress_averaged_over_directions_N_per_m": -1.0, "outer_atoms_move_out_from_slab_middle_A": {"Hf": -0.26}}, "measured": ["Measured on HfC (phase not stated): mean surface energy 2.13 J/m² (1723 K, multiphase equilibrium).", "Measured on HfC (phase not stated): mean surface energy 1.825 J/m² (1773 K, multiphase equilibrium).", "Measured on HfC (Fm-3m): work function 4.63 eV.", "Measured on HfC (Fm-3m): work function 3.47 eV (298 K)."], "ground_state": {"method": "r²SCAN", "program": "dft", "energy_above_hull_meV_per_atom": 0, "magnetic_order": "none"}, "run_times": {"this_property": ["The learned potential PET-OMat, screening and relaxations of candidate slabs, 3 runs (at most 112 atoms): from 22 s (1 face) to 44 s (7 faces) on 16 vCPUs (AMD EPYC), summing to 89 s.", "r²SCAN relaxation in a fixed cell, 4 runs (cell with vacuum): from 17 s (14 atoms, 121 k-points, 4 steps) to 6.7 min (40 atoms, 48 k-points, 5 steps) on 16 vCPUs, summing to 11 min.", "r²SCAN single point, 5 runs: from 32 s (2 atoms, 8,092 k-points) to 2.0 min (4 atoms, 4,250 k-points) on 4 vCPUs (Intel Xeon), summing to 6.8 min.", "r²SCAN single point, 3 runs (cell with vacuum): from 52 s (40 atoms, 108 k-points) to 92 s (24 atoms, 170 k-points) on 16 vCPUs, summing to 3.3 min.", "Together these used 4.5 vCPU-hours.", "These runs were for 4 cuts of its faces together."]}}